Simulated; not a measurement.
{"formula": "Au6AlBi", "space_group": "P4/mmm", "property": "electric field gradients and quadrupole couplings", "method": {"name": "r²SCAN", "program": "dft", "known_error": "These runs use's own PAW data, which differ from the ground state's."}, "notes": ["Spin–orbit coupling is left out, which can move the gradients at and beside Au and Bi. In our tests it moved some heavy elements' by next to nothing, and Bi's in Bi₂Se₃ by over half."], "caution": "Some of these results are doubtful; see the notes after them.", "values": {"sites": {"Au1": {"Vzz_1e21_V_per_m2": -18.5, "asymmetry": 0.0, "isotope": "197Au", "quadrupole_coupling_size_MHz": 245, "highest_NQR_line_MHz": 122}, "Au2": {"Vzz_1e21_V_per_m2": 16.4, "asymmetry": 0.29, "isotope": "197Au", "quadrupole_coupling_size_MHz": 216, "highest_NQR_line_MHz": 110}, "Al": {"Vzz_1e21_V_per_m2": -1.96, "asymmetry": 0.0, "isotope": "27Al", "quadrupole_coupling_size_MHz": 6.93, "highest_NQR_line_MHz": 2.08}, "Bi": {"Vzz_1e21_V_per_m2": -21.8, "asymmetry": 0.0, "Vzz_axis": "along c", "isotope": "209Bi", "quadrupole_coupling_size_MHz": 223, "highest_NQR_line_MHz": 37.1}}}, "structure": {"cell": {"a": 3.946, "c": 10.352}, "sites": [["Au", "2g", 0, 0, 0.3676], ["Au", "4i", 0, 0.5, 0.1658], ["Al", "1c", 0.5, 0.5, 0], ["Bi", "1d", 0.5, 0.5, 0.5]], "relaxed_in": "r²SCAN", "starting_structure": "a calculated one from the Alexandria database"}, "ground_state": {"method": "r²SCAN", "program": "dft", "energy_above_hull_meV_per_atom": 47, "magnetic_order": "none"}, "notes_on_the_results": {"notes": ["The gradients are for atoms at rest. Vzz is the tensor's principal value of largest size. A coupling is the size of eQVzz/h, for the isotope's tabulated quadrupole moment Q (Stone, IAEA, INDC(NDS)-0833, 2021, and for Bi arXiv:2503.19488). A site's number counts its element's sites in the structure's order.", "By Löwdin's projections in the DFT code, Bi's p orbital along the axis of Vzz holds 1.17 electrons, and the two across it 1.04 each on average. These counts move charge from anions to cations, so they compare only between sites with like neighbours, and to about 0.03 electron. In our tests an imbalance of under 0.2 electron followed the gradient poorly.", "The gradient at Au1 and Au2 is less sure than the known error says. Those of linear gold(I) were 11 to 38% too small, and those of square-planar gold(III) up to 1.9 mm/s off, most of all where the measured one is near zero.", "At Au1, Au2 and Al, a coarser mesh of k-points may change the gradient by up to a quarter, or by 0.04 × 10²¹ V/m² where it is small."]}, "run_times": {"this_property": ["r²SCAN single point with electric field gradients (8 atoms, 2,420 k-points): 95 s on 4 vCPUs (Intel Xeon).", "r²SCAN single point with electric field gradients on a coarser k-mesh as a check (8 atoms, 1,152 k-points): 89 s on 4 vCPUs (Intel Xeon).", "r²SCAN single point (8 atoms, 588 k-points): 22 s on 4 vCPUs (AMD EPYC).", "Together these used 14 vCPU-minutes."]}}